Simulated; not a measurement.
{"formula": "TaNiB", "space_group": "Pnma", "property": "optical response and colour of a metal", "method": {"name": "r²SCAN", "program": "dft", "known_error": "In our tests on 21 metals, its reflectance near 633 nm missed the measured one by 4 percentage points in the median, but by 19 to 28 in copper, TiN and AuAl₂, and in an earlier test by 38 in VN."}, "notes": ["The spectrum is that of independent particles, without local fields or spin–orbit coupling. The free electrons' damping isn't calculated, but taken as 0.1 eV. The transitions between bands are smeared by 0.1 eV, and their lifetimes, which would smooth peaks and dips, are left out.", "A reflectance is a flat surface's at normal incidence, and the colour is that of its mirror reflection in daylight. They and ε are means over polarisations. The film is free-standing and has that mean ε, and the sunlight is AM1.5G. The sphere is far smaller than the wavelength, and a value for a range is a mean over photon energy."], "caution": "Some of these results are doubtful; see the notes after them.", "values": {"unscreened_plasma_energy_of_free_electrons_eV": null, "polarisation_of_plasmon_and_onset": "none, as they are those of the mean ε", "lowest_plasmon_eV": null, "interband_onset_eV": null, "reflectance_percent": {"450 nm": 47, "550 nm": 54, "633 nm": 56, "650 nm": 57}, "permittivity_at_633_nm": {"ε1": 5.2, "ε2": 25}, "interband_ε2": {"0.5 eV": 29, "0.75 eV": 40, "1 eV": 42, "1.25 eV": 43, "1.5 eV": 37, "2 eV": 25, "3 eV": 17, "5 eV": 10}, "colour_CIELAB": {"L*": 78, "a*": -1, "b*": 6, "C*": 6}, "sunlight_absorbed_by_an_opaque_piece_percent": 43, "daylight_through_a_10_nm_film_percent": 19, "width_of_hyperbolic_range_eV": 0.0, "absorption_of_a_small_sphere_in_water_um2_per_um3": {"400 to 700 nm": 12, "700 to 1350 nm": 3.1}, "mean_interband_ε2_from_800_to_2500_nm": 40}, "structure": {"cell": {"a": 5.826, "b": 3.305, "c": 6.756}, "sites": [["Ta", "4c", 0.0291, 0.25, 0.1787], ["Ni", "4c", 0.1411, 0.25, 0.5569], ["B", "4c", 0.2614, 0.25, 0.8756]], "relaxed_in": "r²SCAN", "starting_structure": "a calculated one from the Open Quantum Materials Database"}, "ground_state": {"method": "r²SCAN", "program": "dft", "energy_above_hull_meV_per_atom": 0, "magnetic_order": "none"}, "notes_on_the_results": {"notes": ["In this method it is a semimetal, whose few free carriers depend on how the Fermi level is smeared. Their plasma energy comes out about 1.2 eV (1.2 along a, 1.3 along b and 1.1 along c), which is too rough to count as a value, and the plasmon gets none either.", "Up to 8 eV, the mean ε₂ of the transitions between bands has a local peak of 45 at 1.2 eV. It is already over 1 at 0.3 eV, the lowest energy that is looked at, so no onset is given.", "At 633 nm, by axis, ε is −4.6 + 21i along a, 4.1 + 25i along b and 16 + 30i along c. Depending on the polarisation, it reflects 59% along a, 55% along b and 56% along c, a contrast of 4 points.", "The absorption of a small sphere of it in water has no strong, clear peak between 0.5 and 5 eV, but rises to 46 μm² per μm³ by 5 eV. The sphere's plasmon needs ε₁ near −3.5 and a small ε₂.", "From 3.02 eV to 5.08 eV, ε₁ is negative for one polarisation and positive for another, and that is the widest of several such stretches. But to count as hyperbolic it has to be larger in size than ε₂ in both, and no such range is 0.05 eV wide. Within that stretch it comes nearest at 4.64 eV, where ε is 3.0 + 13i along a, 1.3 + 9.9i along b and −3.0 + 11i along c."]}, "run_times": {"this_property": ["r²SCAN single point with independent-particle optics (12 atoms, 480 k-points, 240-point k-mesh for the optics, 153 bands, k·p interpolation between the k-points): 91 s on 4 vCPUs (AMD EPYC)."]}}